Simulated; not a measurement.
{"title": "Cl• breaking the Si–Ge dimer bond of (*Ge)₂(*GeCl)SiCl, from the Si side, on Si(100)-(2×1), with one Cl on each dimer atom", "sort": "a radical's attack on a dimer bond", "process": "chemical etching, by neutral molecules or atoms in a vacuum, with no ions, light or solvent", "equation": "(*Ge)₂(*GeCl)SiCl + Cl(g) → (*Ge)₂SiCl₂ + *GeCl•", "notation": "A star marks an atom that is bound to the rest of the solid, a dot a dangling bond, and (g) one molecule or atom in the gas.", "surface": "Si(100)-(2×1), with one Cl on each dimer atom. Ge took the place of three of the Si atoms that bind the reacting atom to the solid.", "molecules": ["Cl, chlorine atom"], "series": [{"series": "A radical breaks one of a surface atom's bonds (the etchant: Cl; the surface: Si(100)-(2×1), with one Cl on each dimer atom; the site: 1; the atom's end groups: Cl; the atom's bonds to the solid: 3; the atom that the radical attacks: the reacting one; the atom's replaced neighbours: 3 Ge; the kind of bond: one to the solid)", "what_changes": "the bond", "here": "to *GeCl (a dimer bond)"}, {"series": "A radical breaks one of a surface atom's bonds (the etchant: Cl; the surface: Si(100)-(2×1), with one Cl on each dimer atom; the site: 1; the atom's end groups: Cl; the atom's bonds to the solid: 3; the atom that the radical attacks: the reacting one; the kind of bond: one to the solid)", "what_changes": "the atom's replaced neighbours, and where an atom has unlike bonds the one that breaks", "here": "3 Ge, bond to *GeCl (a dimer bond)"}, {"series": "A radical breaks one of a surface atom's bonds (the etchant: Cl; the surface: Si(100)-(2×1), with one Cl on each dimer atom; the site: 1; the atom's end groups at first: Cl; the atom that the radical attacks: the reacting one; the atom's replaced neighbours: 3 Ge; the kind of bond: one to the solid; the earlier steps' gas: Cl₂)", "what_changes": "the number of earlier steps on that atom, and where an atom has unlike bonds the one that breaks", "here": "0, (*Ge)₂(*GeCl)SiCl, bond to *GeCl (a dimer bond)"}, {"series": "A radical breaks one of a surface atom's bonds (the etchant: X; the surface: Si(100)-(2×1), with one X on each dimer atom; the site: 1; the bond: to *GeX (a dimer bond); the atom's end groups: X; the atom's bonds to the solid: 3; the atom that the radical attacks: the reacting one; the atom's replaced neighbours: 3 Ge)", "what_changes": "the halogen X", "here": "Cl"}], "method": {"slab": "The slab was cut from the bulk crystal, with 7 atomic layers and an H-capped back. The lowest 2 layers and their H are held. For this record DFT relaxed all but the 32 held atoms of the slab's 80 (Ge₃Si₅₃H₁₆Cl₈), in a periodic cell of 10.87 by 10.87 Å at 90° (1.18 nm²) that is 27.5 Å high.", "dft": "Plane-wave PAW DFT, with a cutoff of 510 eV (around which the plane waves fade out), a 2×2 mesh of k-points shifted from Γ by 0.5 and 0.5 of a step, Gaussian smearing of 0.01 eV and a dipole correction. Each gas is one molecule in a box, at the same cutoff. Structures were converged on r²SCAN+rVV10's own forces, to 0.03 eV/Å unless a doubt says otherwise, by our optimiser, in which a learned potential only chooses the next point. Each energy is then a single point with a search for lower electronic states, magnetic ones included. The values in HSE06-D3(BJ), rev-vdW-DF2 and RPBE are such single points on r²SCAN+rVV10's structures, and not those methods' own minima or saddles. RPBE has no dispersion term, so can put a state that dispersion binds, as it does a large adsorbed molecule, far too high.", "search": "Paths were searched with the potential PET-MAD (PET-MAD-S 1.6, learned from r²SCAN without spin), with D3(BJ) added. From 1 choice of reacting atoms it relaxed 98 poses with the bonds half made, tried to climb from 5 of them to saddles, and drove the bonds from 10 other starts, and found 10 paths, repeats included. One of the lowest paths was then tried in DFT. Each saddle has a negative curvature in DFT, and was followed down on both sides. A lower path, or another reaction altogether, may exist. Any barrier between the gas and the path's start wasn't searched for in DFT. Beside those counts, a second search from 23 new starts, with another learned potential, offered DFT no further path. Paths that begin after some other reaction were refused. The lowest product was also sought by a second search, from new starts. Products with no other broken bond were also sought from every side of the bond. DFT also relaxed an adsorbed form that an earlier search had met on this surface, for this step or another. That gave the adsorbed complex. In a further try DFT led the etchant to the bond along 5 open lines, which PET-MAD had helped to choose. On a line, one of the etchant's atoms was held near points 0.2 Å apart while the rest relaxed roughly, and was then let go. Saddles were sought freely from the humps of any line that ended as asked. Of 5 starts, 2 gave the step's new bonds with no other change, and 3 took the etchant to another atom or bond. On 1 line of the former, the saddle that was found led elsewhere. That gave no whole path that could be used.", "zero_point_terms": "They are harmonic, from the vibrations of 10 atoms at and around the reacting bonds, with all the others held.", "warnings": "The optimiser's points go through the program's interface for dynamics, which can warn of a trajectory's energy whenever the search jumps to an unrelated structure. A real change of electronic state at a given structure shows against its single point, and is then listed as a doubt."}, "known_errors": ["For five abstractions of H from silanes and germane by H or Br atoms in the gas, whose measured activation energies are 0.03 to 0.22 eV, r²SCAN+rVV10 and HSE06-D3(BJ) gave no barrier, and CCSD(T) on r²SCAN+rVV10's paths was 67% too low, so all missed our mark. The highest step of one atom's removal didn't predict the measured activation energies of eight whole etches of Si and SiO₂, and missed our mark. Three of those, all by halogens or their atoms, had a stage for which no path to a stable product was found, and the other five were off by 0.8 eV on average (about 80%).", "In a random 44 steps with a whole barrier, a harder search from another seed moved that by a mean 0.04 eV (3%), and lowered no highest saddle by over 0.05 eV, but in two it found only a barrier 0.3 or 0.5 eV (5 or 48%) higher. Of eight with a partial or stray path, it lowered one by 1.05 eV (75% of those barriers' mean). Of 11 with no barrier, it gave a saddle in one. ", "Energies are electronic ones, extrapolated to no smearing, with no zero-point, thermal or entropy terms and no spin–orbit coupling. They hold for this slab and coverage, and the slab's size wasn't varied for this case."], "doubts": ["Semilocal DFT spreads an unpaired electron too widely, which usually lowers a radical's barriers, and can remove them.", "Spin–orbit coupling is left out. It lowers a free halogen atom more than a bound one, so energies from the gas are too low, slightly for Cl and most for I.", "Some of these results are doubtful; see the notes after them."], "reacting_bonds": {"mechanism_searched": "The radical binds to the reacting Si atom, and the bond parts. An attack on the bond's other atom is another step.", "site_and_mechanism": "directly", "bonds_to_form": ["Si49–Cl81"], "bonds_to_break": ["Si49–Ge52"]}, "outcome": "Two saddles were found on the path. The etchant first binds elsewhere (Si51–Cl81), so the path includes its moves there and back. One line along which DFT led the etchant did end with the step's bonds made and parted, though it gave no saddle that leads there. In r²SCAN+rVV10 its rough points rose by up to 0.42 eV, and its top lay at +0.09 eV from the reactants apart. So from that line's start the barrier of the attack itself is probably no higher than that rise.", "values": [{"quantity": "barrier, from where the etchant first binds", "definition": "The energy of saddle 1 less that of intermediate 1. It's the path's largest rise from a minimum to a later saddle.", "eV": {"r²SCAN+rVV10": 0.36, "HSE06-D3(BJ)": 0.5, "rev-vdW-DF2": 0.24, "RPBE": 0.25}, "agreement": "The slab's 3 methods with dispersion span 0.26 eV, or 72% of r²SCAN+rVV10's value.", "zero_point_term_to_add_eV": {"r²SCAN+rVV10": -0.02}}, {"quantity": "saddle's energy from the gas", "definition": "The energy of saddle 1 less that of the reactants apart. It's negative where the saddle lies below the gas's level.", "eV": {"r²SCAN+rVV10": -1.06, "HSE06-D3(BJ)": -0.73, "rev-vdW-DF2": -1.29, "RPBE": -0.51}, "agreement": "The slab's 3 methods with dispersion agree on the sign, and span 0.56 eV, or 53% of r²SCAN+rVV10's value. RPBE, without dispersion, has the same sign as r²SCAN+rVV10.", "zero_point_term_to_add_eV": {"r²SCAN+rVV10": 0.0}}, {"quantity": "reverse barrier, for a part of the step", "definition": "The energy of saddle 1 less that of the path's end. It's the largest such rise on the way back from the path's end. Each method takes its own largest such value, among the sound states that it calculated, so in RPBE it's from intermediate 3 to saddle 1.", "eV": {"r²SCAN+rVV10": 0.66, "HSE06-D3(BJ)": 0.96, "rev-vdW-DF2": 0.41, "RPBE": 0.4}, "agreement": "The slab's 3 methods with dispersion span 0.55 eV, or 83% of r²SCAN+rVV10's value.", "zero_point_term_to_add_eV": {"r²SCAN+rVV10": -0.04}}, {"quantity": "adsorption energy", "definition": "The energy of the adsorbed complex less that of the reactants apart. It's negative where the gas binds, before it reacts. Only places near the reacting sites were searched.", "eV": {"r²SCAN+rVV10": -0.37, "HSE06-D3(BJ)": -0.3, "rev-vdW-DF2": -0.47, "RPBE": -0.14}, "agreement": "The slab's 3 methods with dispersion agree on the sign, and span 0.17 eV, or 46% of r²SCAN+rVV10's value. RPBE, without dispersion, has the same sign as r²SCAN+rVV10.", "zero_point_term_to_add_eV": {"r²SCAN+rVV10": 0.01}}, {"quantity": "reaction energy", "definition": "The energy of the path's end less that of the reactants apart. It's negative where the step releases energy. The product is the minimum in which this path ends, and may not be the lowest.", "eV": {"r²SCAN+rVV10": -1.72, "HSE06-D3(BJ)": -1.69, "rev-vdW-DF2": -1.7, "RPBE": -0.89}, "agreement": "The slab's 3 methods with dispersion agree on the sign, and span 0.03 eV, or 2% of r²SCAN+rVV10's value. RPBE, without dispersion, has the same sign as r²SCAN+rVV10.", "zero_point_term_to_add_eV": {"r²SCAN+rVV10": 0.03}}], "notes": ["Where two minima follow each other on the path, the saddle between them wasn't located. They can differ in conformation or in bonding.", "A separate search over sites and conformers found no product of this equation alone that lies more than 0.05 eV below this path's.", "rev-vdW-DF2's values are less sure, since the program warned of intermediate 3 and saddle 2 (changed spin)."], "states": {"about": "All of these are r²SCAN+rVV10's, unless a key names another method. An atom's number is its place in the cell, and a bonded neighbour is any atom within about 1.3 times the sum of the covalent radii, which at a saddle can be a mere contact. Energies count from the surface before the step, with any arriving gas far away. An imaginary wavenumber is from DFT's curvature along a direction that the optimiser's model gave, so its size is a lower limit. Bader's charges are left out where their basins were doubtful, and on a slab with covalent bonds between like atoms, where their signs can mislead. Löwdin's are on another scale, and are too positive by the electrons that their orbitals miss, as their mean shows. Atoms' moments are Hirshfeld's. A slab's gap and edges are those of the whole thin slab at its k-points, surface states and underside included, so they aren't the material's own. Those points omit Γ, so they can overstate even the slab's gap, and serve only to compare states. The dipole is the whole cell's, and is positive where its positive end is on top.", "in_order": [{"state": "the surface before the step", "is": "a minimum", "lengths_Å": {"Si49–Ge52": 2.45}, "bonded_neighbours_Å": {"Si49": "Cl73 2.05, Ge48 2.38, Ge41 2.38, Ge52 2.45", "Ge52": "Cl76 2.16, Si43 2.40, Si44 2.40, Si49 2.45"}, "loewdin_charges_e": {"Si49": 0.45, "Ge52": 0.25, "mean of all atoms": 0.04}, "gap_eV": {"r²SCAN+rVV10": 1.51, "HSE06-D3(BJ)": 1.95}, "band_edges_from_the_vacuum_eV": {"r²SCAN+rVV10": {"highest_filled": -6.22, "lowest_empty": -4.71}, "HSE06-D3(BJ)": {"highest_filled": -6.55, "lowest_empty": -4.6}}, "dipole_e_Å": -0.7}, {"state": "the arriving gas", "is": "an atom of Cl", "bonded_neighbours_Å": {"Cl81": "none"}, "loewdin_charges_e": {"Cl81": 0.01, "mean of all atoms": 0.01}, "moments_muB": {"molecule": 1.0, "Cl81": 1.0}}, {"state": "the adsorbed complex", "is": "a minimum off the path, the lowest that was found with the gas whole, which may lie at another site", "energy_eV": -0.37, "lengths_Å": {"Cl81–Cl76": 2.72, "Cl81–Cl73": 3.56}, "bonded_neighbours_Å": {"Cl73": "Si49 2.04", "Cl76": "Ge52 2.19", "Cl81": "none"}, "loewdin_charges_e": {"Cl73": -0.15, "Cl76": -0.1, "Cl81": -0.2, "mean of all atoms": 0.04}, "moments_muB": {"cell": 1.0, "Cl81": 0.75, "Cl76": 0.19}, "gap_eV": {"r²SCAN+rVV10": 0.58, "HSE06-D3(BJ)": 1.21}, "dipole_e_Å": -0.97}, {"state": "the path's start", "is": "a minimum", "energy_eV": -0.28, "lengths_Å": {"Si49–Cl81": 4.31, "Si49–Ge52": 2.46}}, {"state": "intermediate 1", "is": "a minimum", "energy_eV": -1.42, "lengths_Å": {"Si49–Cl81": 3.64, "Si49–Ge52": 2.47}, "bonded_neighbours_Å": {"Si49": "Cl73 2.05, Ge41 2.40, Ge48 2.40, Ge52 2.47", "Ge52": "Cl76 2.17, Si44 2.39, Si43 2.43, Si49 2.47", "Cl81": "Si51 2.13"}, "loewdin_charges_e": {"Si49": 0.46, "Ge52": 0.26, "Cl81": -0.23, "mean of all atoms": 0.04}, "moments_muB": {"cell": 1.0, "Si46": 0.3}, "gap_eV": {"r²SCAN+rVV10": 0.33, "HSE06-D3(BJ)": 0.65}, "dipole_e_Å": -0.74, "other_bonds_since_the_reactants": "Si51–Cl81 formed"}, {"state": "saddle 1", "is": "a saddle", "energy_eV": -1.06, "lengths_Å": {"Si49–Cl81": 2.68, "Si49–Ge52": 2.45}, "angles_deg": {"Ge52–Si49–Cl81": 73}, "imaginary_wavenumber_per_cm": 182, "bonded_neighbours_Å": {"Si49": "Cl73 2.05, Cl81 2.68, Ge48 2.43, Ge52 2.45, Ge41 2.51", "Ge52": "Cl76 2.16, Si44 2.38, Si43 2.43, Si49 2.45", "Cl81": "Si51 2.59, Si49 2.68"}, "loewdin_charges_e": {"Si49": 0.51, "Ge52": 0.28, "Cl81": -0.33, "mean of all atoms": 0.04}, "gap_eV": {"r²SCAN+rVV10": 0.0, "HSE06-D3(BJ)": 0.0}, "dipole_e_Å": -0.81, "other_bonds_since_the_reactants": "Si51–Cl81 formed"}, {"state": "intermediate 2", "is": "a minimum", "energy_eV": -1.56, "lengths_Å": {"Si49–Cl81": 2.11, "Si49–Ge52": 2.48}}, {"state": "intermediate 3", "is": "a minimum", "energy_eV": -1.6, "lengths_Å": {"Si49–Cl81": 2.08, "Si49–Ge52": 2.46}, "bonded_neighbours_Å": {"Si49": "Cl73 2.07, Cl81 2.08, Ge48 2.43, Ge52 2.46", "Ge52": "Cl76 2.17, Si44 2.38, Si43 2.42, Si49 2.46", "Cl81": "Si49 2.08"}, "loewdin_charges_e": {"Si49": 0.65, "Ge52": 0.24, "Cl81": -0.19, "mean of all atoms": 0.04}, "moments_muB": {"cell": 1.0, "Ge41": 0.41}, "gap_eV": {"r²SCAN+rVV10": 0.58, "HSE06-D3(BJ)": 0.92}, "dipole_e_Å": -0.7, "other_bonds_since_the_reactants": "Ge41–Si49 parted"}, {"state": "saddle 2", "is": "a saddle", "energy_eV": -1.5, "lengths_Å": {"Si49–Cl81": 2.1, "Si49–Ge52": 2.69}, "angles_deg": {"Ge52–Si49–Cl81": 82}, "imaginary_wavenumber_per_cm": 79, "bonded_neighbours_Å": {"Si49": "Cl81 2.10, Cl73 2.12, Ge48 2.39, Ge41 2.60, Ge52 2.69", "Ge52": "Cl76 2.16, Si44 2.38, Si43 2.42, Si49 2.69", "Cl81": "Si49 2.10"}, "loewdin_charges_e": {"Si49": 0.59, "Ge52": 0.26, "Cl81": -0.2, "mean of all atoms": 0.04}, "moments_muB": {"cell": 1.0, "Ge41": 0.19, "Ge52": 0.17}, "gap_eV": {"r²SCAN+rVV10": 0.31, "HSE06-D3(BJ)": 0.64}, "dipole_e_Å": -0.74}, {"state": "the path's end", "is": "a minimum", "energy_eV": -1.72, "lengths_Å": {"Si49–Cl81": 2.06, "Si49–Ge52": 3.34}, "bonded_neighbours_Å": {"Si49": "Cl73 2.06, Cl81 2.06, Ge48 2.38, Ge41 2.38", "Ge52": "Cl76 2.15, Si44 2.37, Si43 2.37", "Cl81": "Si49 2.06"}, "loewdin_charges_e": {"Si49": 0.67, "Ge52": 0.25, "Cl81": -0.15, "mean of all atoms": 0.04}, "moments_muB": {"cell": 1.0, "Ge52": 0.43}, "gap_eV": {"r²SCAN+rVV10": 0.9, "HSE06-D3(BJ)": 1.28}, "dipole_e_Å": -0.66}]}, "structures": {"about": "Positions in Å of the reacting groups and the atoms that hold them, with the vacuum along +z. The minima and saddles are r²SCAN+rVV10's. The slab is periodic in its plane, so two bonded atoms may be printed a cell apart.", "the path's start": "Ge41 4.15 6.76 13.75; Si43 3.99 1.39 13.73; Si44 6.77 4.16 13.72; Ge48 1.40 4.01 13.76; Si49 3.21 4.94 14.99; Si51 2.21 0.48 14.96; Ge52 4.96 3.21 14.96; Cl73 2.74 5.53 16.92; Cl76 5.52 2.66 16.96; Cl81 2.71 3.76 19.11", "saddle 1": "Ge41 4.09 6.66 13.80; Si43 4.00 1.40 13.79; Si44 6.83 4.20 13.66; Ge48 1.39 3.99 13.84; Si49 3.22 4.78 15.22; Si51 2.21 0.64 15.18; Ge52 5.09 3.23 14.97; Cl73 2.83 5.85 16.93; Cl76 6.05 2.58 16.79; Cl81 2.70 2.64 16.75", "saddle 2": "Ge41 4.21 6.68 13.73; Si43 3.97 1.43 13.75; Si44 6.83 4.20 13.66; Ge48 1.38 4.02 13.80; Si49 3.00 4.98 15.28; Si51 2.20 0.51 15.00; Ge52 5.04 3.26 14.91; Cl73 2.18 6.78 16.04; Cl76 5.89 2.55 16.77; Cl81 2.84 3.94 17.09", "the path's end": "Ge41 4.17 6.74 13.77; Si43 3.98 1.33 13.69; Si44 6.82 4.18 13.69; Ge48 1.41 3.99 13.77; Si49 2.80 5.36 15.15; Si51 2.20 0.47 14.97; Ge52 5.15 3.01 14.89; Cl73 1.46 6.71 15.94; Cl76 5.88 2.29 16.78; Cl81 3.52 4.61 16.93"}, "notes_on_the_results": {"doubts": ["By intermediate 3, Ge41–Si49 parted too. The equation doesn't show that, and the energies include it.", "In saddle 1 the total moment doesn't fit the number of electrons, since levels are partly filled over the k-points. That is no true spin state of one reacting site.", "The single point of intermediate 1 has a force of 0.30 eV/Å, where the run that made its structure had 0.01.", "The program warned of the electronic state or energy of intermediate 1 (changed spin).", "The single point of intermediate 2 has a force of 0.27 eV/Å, where the run that made its structure had 0.01.", "The program warned of the electronic state or energy of intermediate 2 (changed spin).", "The program warned of the electronic state or energy of intermediate 3 (changed spin).", "The program warned of the electronic state or energy of saddle 2 (changed spin)."]}, "run_times": ["r²SCAN+rVV10 relaxation, with the learned potential PET-MAD choosing the steps, 8 runs (80 to 81 atoms): 56 to 1,225 s each on 16 vCPUs (AMD EPYC, AMD EPYC 9755, Intel Xeon).", "r²SCAN+rVV10 single point, with a search for lower electronic states, 15 runs (80 to 81 atoms): 72 to 358 s each on 16 vCPUs (AMD EPYC, AMD EPYC 9755, Intel Xeon).", "search for the step's paths with the learned potential PET-MAD and D3(BJ) (81 atoms): 587 s on 16 vCPUs (AMD EPYC).", "starts for a second search with the learned potential PET-MAD and D3(BJ) (81 atoms): 145 s on 8 vCPUs (Intel Xeon).", "searches for saddles and their ends with a learned potential, and not DFT (81 atoms): 58 s on one shared H100.", "r²SCAN+rVV10 relaxation of a molecule in the DFT code, with the learned potential PET-MAD choosing the steps (1 atoms): 75 s on 8 vCPUs (AMD EPYC).", "r²SCAN+rVV10 single point of a molecule in the DFT code, with a search for lower electronic states (1 atoms): 127 s on 8 vCPUs (AMD EPYC).", "r²SCAN+rVV10 search for saddles and their ends in the DFT code, with the learned potential PET-MAD choosing the steps, 2 runs (81 atoms): 3,349 to 3,875 s each on 16 vCPUs (Intel Xeon).", "search for the lowest product with the learned potential PET-MAD and D3(BJ) (81 atoms): 104 s on 16 vCPUs (AMD EPYC).", "first guesses at the step's saddles with the learned potential PET-MAD and D3(BJ) (81 atoms): 220 s on 16 vCPUs (Intel Xeon).", "relaxations with a learned potential, and not DFT (81 atoms): 21 s on one shared H100.", "checks of the proposed structures with the learned potential PET-MAD and D3(BJ) (81 atoms): 15 s on 8 vCPUs (AMD EPYC).", "rev-vdW-DF2 single point of a molecule in the DFT code, with a search for lower electronic states (1 atoms): 102 s on 8 vCPUs (AMD EPYC).", "RPBE single point of a molecule in the DFT code, with a search for lower electronic states (1 atoms): 35 s on 8 vCPUs (AMD EPYC).", "HSE06-D3(BJ) single point of a molecule in the DFT code, with a search for lower electronic states (1 atoms): 33 s on 8 vCPUs (AMD EPYC).", "rev-vdW-DF2 single point, with a search for lower electronic states, 2 runs (80 to 81 atoms): 88 to 100 s each on 16 vCPUs (AMD EPYC, Intel Xeon 6975P-C).", "RPBE single point, with a search for lower electronic states, 2 runs (80 to 81 atoms): 61 to 102 s each on 16 vCPUs (AMD EPYC, Intel Xeon 6975P-C).", "HSE06-D3(BJ) single point, with a search for lower electronic states (80 atoms): 13 s on one H200.", "rev-vdW-DF2 single points on 5 structures in the DFT code, with a search for lower electronic states (81 atoms): 516 s on 16 vCPUs (AMD EPYC).", "RPBE single points on 5 structures in the DFT code, with a search for lower electronic states (81 atoms): 384 s on 16 vCPUs (AMD EPYC).", "HSE06-D3(BJ) single points on 5 structures in the DFT code, with a search for lower electronic states (81 atoms): 81 s on one H200.", "r²SCAN+rVV10 force constants by finite differences in the DFT code, 7 runs (80 to 81 atoms): 648 to 2,072 s each on 16 vCPUs (AMD EPYC 9755, Intel Xeon 6975P-C).", "r²SCAN+rVV10 force constants by finite differences in the DFT code (1 atoms): 80 s on 8 vCPUs (AMD EPYC).", "HSE06-D3(BJ) single point, with a search for lower electronic states (81 atoms): 19 s on one H100.", "search for open lines to the bond with the learned potential PET-MAD and D3(BJ) (81 atoms): 585 s on 16 vCPUs (AMD EPYC).", "r²SCAN+rVV10 search for a direct attack in the DFT code, with the learned potential PET-MAD choosing the steps, 5 runs (81 atoms): 2,186 to 6,115 s each on 16 vCPUs (AMD EPYC, Intel Xeon).", "search for an intact product with the learned potential PET-MAD and D3(BJ) (81 atoms): 348 s on 16 vCPUs (AMD EPYC)."]}